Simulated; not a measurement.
{"series": "The ions of Mo(EtCp)Hₙ, in the gas", "what_changes": "the number of H ligands, n", "about": "These values are gathered from the members' own records, and the series may have further members that aren't given here. A pair of members is compared in the methods that have both. The methods disagree on it if two put it in opposite orders, each by more than any stated margin, and it's otherwise too close to tell if one is within that margin. Signs are counted likewise. A percentage is null where the mean size is within the margin. Agreement between methods doesn't show that they're right.", "quantities": [{"quantity": "the vertical ionisation energy, in eV", "methods_and_checks": ["Single points in PySCF, in a triple-zeta basis with diffuse functions (quadruple zeta for CCSD(T)), on ωB97X-D3(BJ) structures, with a shared spin–orbit shift and, unless the value is vertical, zero-point energy. A member may never have been made. The check that follows covers only the members that are marked as within it. On 24 measured vertical ionisation energies of transition metals' compounds (d⁰ and d¹⁰ halides and oxides, metallocenes and two carbonyls), ωB97M-V is off by a mean of 0.22 eV (2.3%), which passes the limit of 5% that was set beforehand, as do its trends."], "members": [{"member": "Mo(EtCp)", "note": "It's within the check.", "ωB97M-V": 5.92, "PBE0-D3(BJ)": 5.94, "r²SCAN-D4": 6.03, "B2GP-PLYP-D3(BJ)": 5.89, "CCSD(T)": 6.01}, {"member": "Mo(EtCp)H2", "ωB97M-V": 7.59, "PBE0-D3(BJ)": 7.56, "r²SCAN-D4": 7.52, "B2GP-PLYP-D3(BJ)": 7.51, "CCSD(T)": 7.6}], "agreement": {"margin": 0.05, "all methods": {"on_each_member's_sign": {"agree": 2, "disagree": 0}, "on_each_pair's_order": {"agree": 1, "disagree": 0}}, "PBE0-D3(BJ) against ωB97M-V": {"on_each_member's_sign": {"agree": 2, "disagree": 0}, "on_each_pair's_order": {"agree": 1, "disagree": 0}, "mean_difference": -0.005, "mean_absolute_difference_as_percent_of_the_mean_size": 0.4, "mean_absolute_difference_in_changes_between_members_as_percent_of_their_mean_size": 3.0}, "r²SCAN-D4 against ωB97M-V": {"on_each_member's_sign": {"agree": 2, "disagree": 0}, "on_each_pair's_order": {"agree": 1, "disagree": 0}, "mean_difference": 0.02, "mean_absolute_difference_as_percent_of_the_mean_size": 1.3, "mean_absolute_difference_in_changes_between_members_as_percent_of_their_mean_size": 10.8}, "B2GP-PLYP-D3(BJ) against ωB97M-V": {"on_each_member's_sign": {"agree": 2, "disagree": 0}, "on_each_pair's_order": {"agree": 1, "disagree": 0}, "mean_difference": -0.055, "mean_absolute_difference_as_percent_of_the_mean_size": 0.8, "mean_absolute_difference_in_changes_between_members_as_percent_of_their_mean_size": 3.0}, "CCSD(T) against ωB97M-V": {"on_each_member's_sign": {"agree": 2, "disagree": 0}, "on_each_pair's_order": {"agree": 1, "disagree": 0}, "mean_difference": 0.05, "mean_absolute_difference_as_percent_of_the_mean_size": 0.7, "mean_absolute_difference_in_changes_between_members_as_percent_of_their_mean_size": 4.8}}}, {"quantity": "the adiabatic ionisation energy, in eV", "methods_and_checks": ["Single points in PySCF, in a triple-zeta basis with diffuse functions (quadruple zeta for CCSD(T)), on ωB97X-D3(BJ) structures, with a shared spin–orbit shift and, unless the value is vertical, zero-point energy. A member may never have been made. Each ion has the lowest form that any start reached. Other isomers weren't searched for, and may lie lower. The check that follows covers only the members that are marked as within it. On 23 measured adiabatic ionisation energies of transition metals' compounds (small oxides, carbonyls, Cp compounds and three monofluorides), ωB97M-V is off by a mean of 0.22 eV (2.9%), which passes the limit of 5% that was set beforehand, as do its trends."], "members": [{"member": "Mo(EtCp)", "note": "Mo(EtCp)⁺ has 1 new Mo–C contact at a bonding distance (2.55 Å). So this value isn't comparable with an intact ion's.", "ωB97M-V": 5.49, "PBE0-D3(BJ)": 5.55, "r²SCAN-D4": 5.68, "B2GP-PLYP-D3(BJ)": 5.37, "CCSD(T)": 5.5}, {"member": "Mo(EtCp)H2", "note": "Mo(EtCp)H2⁺ has 1 new H–H contact at a bonding distance (0.91 Å). So this value isn't comparable with an intact ion's. ", "ωB97M-V": 6.38, "PBE0-D3(BJ)": 6.38, "r²SCAN-D4": 6.46, "B2GP-PLYP-D3(BJ)": 6.34, "CCSD(T)": 6.43}], "agreement": {"margin": 0.05, "all methods": {"on_each_member's_sign": {"agree": 2, "disagree": 0}, "on_each_pair's_order": {"agree": 1, "disagree": 0}}, "PBE0-D3(BJ) against ωB97M-V": {"on_each_member's_sign": {"agree": 2, "disagree": 0}, "on_each_pair's_order": {"agree": 1, "disagree": 0}, "mean_difference": 0.03, "mean_absolute_difference_as_percent_of_the_mean_size": 0.5, "mean_absolute_difference_in_changes_between_members_as_percent_of_their_mean_size": 6.7}, "r²SCAN-D4 against ωB97M-V": {"on_each_member's_sign": {"agree": 2, "disagree": 0}, "on_each_pair's_order": {"agree": 1, "disagree": 0}, "mean_difference": 0.135, "mean_absolute_difference_as_percent_of_the_mean_size": 2.3, "mean_absolute_difference_in_changes_between_members_as_percent_of_their_mean_size": 12.4}, "B2GP-PLYP-D3(BJ) against ωB97M-V": {"on_each_member's_sign": {"agree": 2, "disagree": 0}, "on_each_pair's_order": {"agree": 1, "disagree": 0}, "mean_difference": -0.08, "mean_absolute_difference_as_percent_of_the_mean_size": 1.3, "mean_absolute_difference_in_changes_between_members_as_percent_of_their_mean_size": 9.0}, "CCSD(T) against ωB97M-V": {"on_each_member's_sign": {"agree": 2, "disagree": 0}, "on_each_pair's_order": {"agree": 1, "disagree": 0}, "mean_difference": 0.03, "mean_absolute_difference_as_percent_of_the_mean_size": 0.5, "mean_absolute_difference_in_changes_between_members_as_percent_of_their_mean_size": 4.5}}}, {"quantity": "the adiabatic electron affinity, in eV", "methods_and_checks": ["Single points in PySCF, in a triple-zeta basis with diffuse functions (quadruple zeta for CCSD(T)), on ωB97X-D3(BJ) structures, with a shared spin–orbit shift and, unless the value is vertical, zero-point energy. A member may never have been made. Each ion has the lowest form that any start reached. Other isomers weren't searched for, and may lie lower. The check that follows covers only the members that are marked as within it. On 36 measured adiabatic electron affinities of transition metals' compounds (mostly oxides and carbonyls, with only two halides), ωB97M-V is off by a mean of 0.20 eV (9.8%), which passes the limit of 12% that was set beforehand, as do its trends."], "members": [{"member": "Mo(EtCp)", "note": "It's within the check.", "ωB97M-V": 0.96, "PBE0-D3(BJ)": 0.96, "r²SCAN-D4": 1.05, "B2GP-PLYP-D3(BJ)": 0.95, "CCSD(T)": 1.12}, {"member": "Mo(EtCp)H2", "note": "The triplet of Mo(EtCp)H2⁻ lies too close to its quintet to be sure of its spin.", "ωB97M-V": 1.07, "PBE0-D3(BJ)": 1.01, "r²SCAN-D4": 1.07, "B2GP-PLYP-D3(BJ)": 0.99, "CCSD(T)": 1.11}], "agreement": {"margin": 0.05, "all methods": {"on_each_member's_sign": {"agree": 2, "disagree": 0}, "on_each_pair's_order": {"agree": 0, "disagree": 0, "too_close_to_tell": 1}}, "PBE0-D3(BJ) against ωB97M-V": {"on_each_member's_sign": {"agree": 2, "disagree": 0}, "on_each_pair's_order": {"agree": 0, "disagree": 0, "too_close_to_tell": 1}, "mean_difference": -0.03, "mean_absolute_difference_as_percent_of_the_mean_size": 3.0, "mean_absolute_difference_in_changes_between_members_as_percent_of_their_mean_size": 54.5}, "r²SCAN-D4 against ωB97M-V": {"on_each_member's_sign": {"agree": 2, "disagree": 0}, "on_each_pair's_order": {"agree": 0, "disagree": 0, "too_close_to_tell": 1}, "mean_difference": 0.045, "mean_absolute_difference_as_percent_of_the_mean_size": 4.4, "mean_absolute_difference_in_changes_between_members_as_percent_of_their_mean_size": 81.8}, "B2GP-PLYP-D3(BJ) against ωB97M-V": {"on_each_member's_sign": {"agree": 2, "disagree": 0}, "on_each_pair's_order": {"agree": 0, "disagree": 0, "too_close_to_tell": 1}, "mean_difference": -0.045, "mean_absolute_difference_as_percent_of_the_mean_size": 4.4, "mean_absolute_difference_in_changes_between_members_as_percent_of_their_mean_size": 63.6}, "CCSD(T) against ωB97M-V": {"on_each_member's_sign": {"agree": 2, "disagree": 0}, "on_each_pair's_order": {"agree": 0, "disagree": 0, "too_close_to_tell": 1}, "mean_difference": 0.1, "mean_absolute_difference_as_percent_of_the_mean_size": 9.9, "mean_absolute_difference_in_changes_between_members_as_percent_of_their_mean_size": 109.1}}}, {"quantity": "the peak of the total cross section for ionisation by electrons, in Å²", "methods_and_checks": ["The binary-encounter-Bethe (BEB) model, on PySCF's Hartree–Fock orbitals with its threshold moved to DFT's ionisation energy, or on G₀W₀'s levels from ωB97X-D3(BJ). Both have core potentials beyond Ne. On 1 measured peak cross section of a transition metal's compound, BEB on Hartree–Fock's levels is off by 0.30 Å² (2.0%), but that is too few to judge."], "members": [{"member": "Mo(EtCp)", "BEB on Hartree–Fock's levels": 21.6, "BEB on G₀W₀'s levels": 26.1}, {"member": "Mo(EtCp)H2", "BEB on Hartree–Fock's levels": 21.3, "BEB on G₀W₀'s levels": 24.6}], "agreement": {"BEB on G₀W₀'s levels against BEB on Hartree–Fock's levels": {"on_each_member's_sign": {"agree": 2, "disagree": 0}, "on_each_pair's_order": {"agree": 1, "disagree": 0}, "mean_difference": 3.9, "mean_absolute_difference_as_percent_of_the_mean_size": 18.2, "mean_absolute_difference_in_changes_between_members_as_percent_of_their_mean_size": 400.0}}}]}